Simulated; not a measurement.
{"material": "Pm-3m PrHg(110) on R-3m Sb(0001)", "family": "joints between two conductors", "design": {"substrate": "Sb", "film": "PrHg", "fit": 1}, "method": "One abrupt interface between two stoichiometric slabs in vacuum, at 0 K, with the film strained to the substrate. Indices are on the axes of each space group's standard setting. Each crystal was relaxed beforehand in r²SCAN+rVV10 in VASP. The learned potential PET-MAD ranked its faces and endings, and with D3 chose the arrangement, and but for magnetic metals and some other magnets set the film's thinning and inner displacements and each slab's far face, which DFT holds as they are. r²SCAN+rVV10 in our DFT code (PAW, 480 eV, dipole correction) relaxed up to 6 Å on each side of the interface, and the same atoms of each slab alone, for up to three pairs of endings. The values are those of the pair with the highest work of separation less the cost of its two cuts, which is the potential's less what the bare slabs gain in DFT.", "check_against_measurements": {"summary": "The works were compared with published values for 30 pairs. The 6 pairs of solid elements, whose values rest on estimated surface energies, were 0.27 J/m² off (root mean square), but the 24 of a metal on a carbide, nitride or boride, mostly measured as liquid drops and then raised by 28% (the median by which the solid metals' calculated surface energies exceed their liquids' measured surface tensions), were 1.3 J/m² too high on average, and their differences hardly beat predicting none (1.15 against 1.26 J/m²). The work functions of 41 faces, nearly all of elements, were 0.31 eV off, and 0.11 eV too low on average. Works between other compounds, and the distance, are unchecked. About a fifth of the library was added after this comparison: most of its magnets, ordered alloys and semimetals, every crystal of over 24 atoms, and those with Pr, Nd or a noble gas.", "properties": {"work of separation": {"bar": "missed, with an error in a change of 1.18 J/m², against a bar of 0.45 and 1.44 for predicting no change", "least_change_taken_as_resolved": "1.45 J/m²"}, "contact potential": {"bar": "missed, with an error in a change of 0.41 eV, against a bar of 0.30 and 0.82 for predicting no change", "least_change_taken_as_resolved": "0.45 eV"}}}, "warnings": ["The 4f electrons of Pr are held in the core, as for a trivalent atom, by pslibrary's PAW files with an added f projector that was set by agreement with VASP.", "Nothing tests how far the two crystals would react in time, or whether this interface could be grown. Other faces, endings or oxygen contents can give very different values."], "caution": "Some of these results are doubtful; see the notes after them.", "substrate": {"formula": "Sb", "space_group": "R-3m", "lattice_lengths_A": [4.33, 4.33, 11.337], "face": "(0001)", "cells_in_the_ending": 1, "outer_planes_before_relaxing": "Sb, Sb at 1.5 Å", "bare_work_function_eV": 4.27}, "film": {"formula": "PrHg", "space_group": "Pm-3m", "lattice_lengths_A": [3.825, 3.825, 3.825], "face": "(110)", "cells_in_the_ending": 1, "outer_planes_before_relaxing": "PrHg, PrHg at 2.7 Å", "on_the_relaxed_bare_face": "each element's outermost atom lies at a depth of 0.0 Å for Pr and 0.1 Å for Hg", "note": "The lattice lengths are the unstrained crystal's, and the bare levels the strained film's.", "bare_work_function_eV": 3.39}, "fit": "4 cells of PrHg(110) on 5 of Sb(0001), with [001] along [10-10], in 81.2 Å² and 80 atoms; the film is strained by +0.1% and −2.0% in the plane and +1.5% along its normal", "values": {"work_of_separation_J_per_m2": 1.16, "shortest_distance_across_A": 2.86, "contact_potential_eV": -0.87}, "standard_errors": {}, "definitions": {"work_of_separation_J_per_m2": "The energy to part the interface into two relaxed slabs, with the film still strained.", "shortest_distance_across_A": "The shortest distance between an atom of the substrate and one of the film.", "contact_potential_eV": "The film's work function less the substrate's, on the bare faces that join."}, "search": ["the learned potential PET-MAD, with D3's dispersion, relaxed 32 placings, and has a work of separation of 1.37 J/m² for this one", "Sb ends, before relaxing and in one cell of its face, in Sb, Sb at 1.5 Å", "PrHg ends, before relaxing and in one cell of its face, in PrHg, PrHg at 2.7 Å", "the potential has no spin, and was given La in place of Pr"], "other_endings": [], "bonding": "shortest distance across 2.86 Å (Hg–Sb, the film's atom first); contacts within 1.17 times their covalent radii and 0.7 Å of both atoms' shortest: Hg–Sb 2.5 per nm² at 2.86 Å, Pr–Sb 13.6 per nm² at 3.16–3.73 Å", "structure": {"cell_A": [[0.0, 7.499, 0.0], [-10.824, -3.75, 0.0], [0.0, 0.0, 40.32]], "symbols": "Sb Sb Sb Sb Sb Sb Sb Sb Sb Sb Sb Sb Sb Sb Sb Sb Sb Sb Sb Sb Sb Sb Sb Sb Sb Sb Sb Sb Sb Sb Sb Sb Sb Sb Sb Sb Sb Sb Sb Sb Pr Hg Pr Hg Pr Hg Pr Hg Pr Hg Pr Hg Pr Hg Pr Hg Pr Hg Pr Hg Pr Hg Pr Hg Pr Hg Pr Hg Pr Hg Pr Hg Pr Hg Pr Hg Pr Hg Pr Hg", "substrate_atoms": 40, "positions_from_the_learned_potential_A": [[-8.66, 0.01, 6.8], [-6.49, 1.25, 8.3], [-8.65, 2.5, 10.62], [-6.49, 3.75, 12.11], [-6.49, 1.25, 14.37], [-8.65, 2.53, 15.89], [-8.64, 0.03, 18.02], [-6.36, 1.29, 19.49], [-4.33, 0.01, 6.8], [-2.16, 1.25, 8.3], [-4.32, 2.5, 10.62], [-2.16, 3.75, 12.11], [-2.16, 1.25, 14.37], [-4.32, 2.51, 15.9], [-4.3, -0.08, 17.96], [-2.17, 1.25, 19.44], [-6.49, 3.75, 6.8], [-4.33, 5.0, 8.3], [-6.49, -1.25, 10.62], [-4.33, -0.0, 12.11], [-4.33, 5.0, 14.37], [-6.52, -1.22, 15.89], [-6.51, 3.78, 18.03], [-4.37, 5.05, 19.75], [-10.82, -3.74, 6.8], [-8.66, -2.49, 8.3], [-10.82, -1.25, 10.62], [-8.66, -0.0, 12.11], [-8.66, -2.5, 14.37], [-0.02, 2.5, 15.91], [-0.04, 7.41, 17.95], [-8.81, -2.47, 19.47], [-2.16, 3.75, 6.8], [-10.82, 1.25, 8.3], [-2.16, 6.25, 10.62], [-0.0, 7.5, 12.11], [-10.82, 1.25, 14.37], [-2.17, 6.24, 15.86], [-2.16, 3.76, 18.06], [-10.79, 1.31, 19.77], [-7.62, -0.04, 33.52], [-4.91, 5.58, 33.29], [-4.91, -0.05, 30.54], [-7.61, -1.91, 30.81], [-7.61, -0.04, 27.8], [-4.91, 5.58, 27.8], [-5.03, -0.01, 25.15], [-7.62, -1.93, 24.64], [-8.07, -0.12, 21.74], [-5.12, -1.57, 22.51], [-2.21, -0.04, 33.52], [-10.32, 1.83, 33.29], [-10.32, 3.7, 30.54], [-2.2, 5.59, 30.81], [-2.2, -0.04, 27.8], [-10.32, 1.83, 27.8], [-10.17, 3.75, 25.15], [-2.2, 5.6, 25.02], [-2.19, -0.34, 22.2], [-10.12, 2.15, 22.54], [-7.62, 3.71, 33.52], [-4.91, 1.83, 33.29], [-4.91, 3.7, 30.54], [-7.61, 1.84, 30.81], [-7.61, 3.71, 27.8], [-4.91, 1.83, 27.8], [-4.83, 3.71, 24.95], [-7.6, 1.8, 24.64], [-7.16, 3.62, 21.78], [-4.79, 1.59, 22.39], [-2.21, 3.71, 33.52], [-10.32, -1.92, 33.29], [-10.32, -0.05, 30.54], [-2.2, 1.84, 30.81], [-2.2, 3.71, 27.8], [-10.32, -1.92, 27.8], [-10.38, -0.05, 24.96], [-2.19, 1.73, 24.87], [-2.17, 3.59, 21.76], [-10.4, -2.19, 22.38]], "relaxed_positions_A": [[-8.66, 0.01, 6.8], [-6.49, 1.25, 8.3], [-8.65, 2.5, 10.62], [-6.49, 3.75, 12.11], [-6.49, 1.25, 14.37], [-8.64, 2.52, 15.88], [-8.68, 0.05, 18.11], [-6.33, 1.3, 19.55], [-4.33, 0.01, 6.8], [-2.16, 1.25, 8.3], [-4.32, 2.5, 10.62], [-2.16, 3.75, 12.11], [-2.16, 1.25, 14.37], [-4.32, 2.51, 15.96], [-4.32, -0.12, 18.02], [-2.16, 1.22, 19.4], [-6.49, 3.75, 6.8], [-4.33, 5.0, 8.3], [-6.49, -1.25, 10.62], [-4.33, 0.0, 12.11], [-4.33, 5.0, 14.37], [-6.52, -1.23, 15.89], [-6.46, 3.81, 18.13], [-4.38, 5.08, 19.93], [-10.82, -3.74, 6.8], [-8.66, -2.49, 8.3], [-10.82, -1.25, 10.62], [-8.66, 0.0, 12.11], [-8.66, -2.5, 14.37], [-0.03, 2.51, 15.96], [-0.01, 7.37, 18.02], [-8.84, -2.44, 19.54], [-2.16, 3.75, 6.8], [-10.82, 1.25, 8.3], [-2.16, 6.25, 10.62], [0.0, 7.5, 12.11], [-10.82, 1.25, 14.37], [-2.17, 6.26, 15.86], [-2.16, 3.72, 18.07], [-10.83, 1.33, 19.91], [-7.6, -0.04, 33.43], [-4.9, 5.58, 33.19], [-4.89, -0.05, 30.44], [-7.6, -1.91, 30.71], [-7.6, -0.04, 27.7], [-4.89, 5.58, 27.7], [-5.01, -0.01, 25.12], [-7.63, -1.91, 24.6], [-8.07, -0.1, 21.78], [-5.16, -1.54, 22.53], [-2.19, -0.04, 33.43], [-10.31, 1.83, 33.19], [-10.31, 3.7, 30.44], [-2.18, 5.59, 30.71], [-2.19, -0.04, 27.7], [-10.3, 1.83, 27.7], [-10.14, 3.73, 25.1], [-2.17, 5.61, 25.01], [-2.19, -0.27, 22.23], [-10.06, 2.2, 22.53], [-7.6, 3.71, 33.43], [-4.9, 1.83, 33.19], [-4.89, 3.7, 30.44], [-7.6, 1.84, 30.71], [-7.6, 3.71, 27.7], [-4.89, 1.83, 27.7], [-4.83, 3.72, 24.91], [-7.56, 1.8, 24.58], [-7.14, 3.65, 21.8], [-4.82, 1.58, 22.42], [-2.19, 3.71, 33.43], [-10.31, -1.92, 33.19], [-10.31, -0.05, 30.44], [-2.18, 1.84, 30.71], [-2.19, 3.71, 27.7], [-10.3, -1.92, 27.7], [-10.36, -0.03, 24.92], [-2.18, 1.75, 24.81], [-2.19, 3.54, 21.79], [-10.39, -2.16, 22.4]], "largest_force_eV_per_A": 0.028}, "notes_on_the_results": {"warnings": ["Sb has few states at its Fermi level, which its faces, strain or doping can therefore move, and it's calculated without spin–orbit coupling."]}, "run_times": ["structure search with the learned potential PET-MAD and D3 (80 atoms): 108 s on 16 vCPUs (AMD EPYC).", "r²SCAN+rVV10 relaxation of a slab in our DFT code, 3 runs (40 to 80 atoms): 40 to 193 s each on 16 vCPUs (AMD EPYC, Intel Xeon).", "r²SCAN+rVV10 single point of a slab in our DFT code (80 atoms): 415 s on 60 vCPUs (Intel Xeon).", "r²SCAN+rVV10 single point of a slab in our DFT code, 2 runs (40 atoms): 178 to 219 s each on 16 vCPUs (AMD EPYC, Intel Xeon)."]}